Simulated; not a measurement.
{"formula": "Ba5Mg", "space_group": "Cmmm", "property": "electric field gradients and quadrupole couplings", "method": {"name": "r²SCAN", "program": "dft", "known_error": "In our tests on 74 crystals, none a known magnet or with a U, 83 quadrupole couplings lay typically 10% from the measured ones, but small ones can be far off, and in four salts with nearly degenerate d orbitals Fe's Mössbauer splittings were mostly 1.6 to 3 times too large."}, "notes": ["The gradients are for atoms at rest. Vzz is the tensor's principal value of largest size. A coupling is the size of eQVzz/h, for the isotope's tabulated quadrupole moment Q (Stone, IAEA, INDC(NDS)-0833, 2021). A site's number counts its element's sites in the structure's order."], "caution": "Some of these results are doubtful; see the notes after them.", "structure": {"cell": {"a": 4.977, "b": 20.17, "c": 6.713}, "sites": [["Ba", "2a", 0, 0, 0], ["Ba", "4i", 0, 0.3333, 0], ["Ba", "4j", 0, 0.1481, 0.5], ["Mg", "2c", 0.5, 0, 0.5]], "relaxed_in": "r²SCAN", "starting_structure": "a calculated one from the Alexandria database"}, "values": {"sites": {"Ba1": {"Vzz_1e21_V_per_m2": 8.65, "asymmetry": 0.49, "isotope": "137Ba", "quadrupole_coupling_size_MHz": 49.4, "highest_NQR_line_MHz": 25.6}, "Ba2": {"Vzz_1e21_V_per_m2": -3.03, "asymmetry": 0.4, "isotope": "137Ba", "quadrupole_coupling_size_MHz": 17.3, "highest_NQR_line_MHz": 8.88}, "Ba3": {"Vzz_1e21_V_per_m2": 7.31, "asymmetry": 0.85, "isotope": "137Ba", "quadrupole_coupling_size_MHz": 41.7, "highest_NQR_line_MHz": 23.3}, "Mg": {"Vzz_1e21_V_per_m2": 0.97, "asymmetry": 0.35, "Vzz_axis": "along a", "isotope": "25Mg", "quadrupole_coupling_size_MHz": 4.66, "highest_NQR_line_MHz": 1.37}}}, "ground_state": {"method": "r²SCAN", "program": "dft", "energy_above_hull_meV_per_atom": 42, "magnetic_order": "antiferromagnetic"}, "notes_on_the_results": {"notes": ["The run for the nuclei lost most of the crystal's weak moments, so its values aren't those of the magnetic state.", "At Ba1, Ba2 and Ba3, a coarser mesh of k-points may change the gradient by up to a quarter, or by 0.04 × 10²¹ V/m² where it is small.", "Where the asymmetry is near 1, Vzz's sign and axis say little.", "The remaining notes are on the crystal's structure and ground state.", "Another structure of this formula, one from Alexandria in space group P4/mmm, lies 34 meV per atom below the crystal.", "DFT often gives a metal weak moments that the real one lacks, so this one's may not be real."]}, "run_times": {"this_property": ["r²SCAN single point with electric field gradients, 2 runs (12 atoms, spin-polarised): 3.0 min (140 k-points) and 5.1 min (280 k-points) on 16 vCPUs (Intel Xeon)."]}}